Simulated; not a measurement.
{"subject": "Diffusion of one Ti adatom on Rh(111)", "series": ["Adatoms on Rh(111), in which the adatom changes", "Ti adatoms on metals' close-packed faces, in which the substrate's metal changes"], "substrate": "The cell has Rh₆₄ and one adatom, in 10.69 × 10.69 Å at 60°, and is 22.1 Å high. It was cut from the fcc crystal (a = 3.780 Å in PBEsol), with close-packed rows along x, and its lowest 32 atoms are held. The clean slab was relaxed in each semilocal method, also from one random shake, which found nothing lower by over 0.02 eV. No other reconstruction was tried, whatever the real face does.", "method": {"PBEsol": "Plane-wave PAW in the DFT code, with a cutoff of 420 eV (the middle of a smooth one), 3 × 3 k-points centred on Γ, Gaussian smearing of 0.15 eV extrapolated to zero, and a dipole correction. Sites and saddles were run without spin, unless a test of each found a lower magnetic state. Each site and saddle is converged to 0.03 eV/Å on DFT's own forces, and each saddle's DFT curvature along its path is negative or nearly zero, unless a doubt says otherwise. Forces had an SCF tolerance of 1e-6 eV an atom, which is looser than the default. Each energy had the default, and the program's search for lower electronic states. In a magnetic slab that search keeps the order of the slab's moments.", "r²SCAN+rVV10": "Converged in the same way at its own lattice constant (+0.2%), with a cutoff of 450 eV. Its points began at PBEsol's, and it had no search of its own for other sites or paths.", "RPBE": "Converged in the same way at its own lattice constant (+1.9%), with a cutoff of 420 eV. Its points began at PBEsol's, and it had no search of its own for other sites or paths.", "search": "The learned potential PET-MAD-S v1.6.0, corrected to this case's 10 PBEsol points, proposed the structures. From 6 unlike places it found 2 sites and traced 2 paths between sites, and 4 exchanges with one surface atom, of which DFT followed the lowest if it came within about 0.6 eV of the hops. Every energy here is DFT's, but which sites a saddle joins, and the stability of each point in other directions, rest on that corrected potential. An exchange that DFT didn't follow can still end far below the adatom's lowest site.", "left_out": "The energies have no zero-point or thermal part, and no spin–orbit coupling. The cell is neutral, and the surface has no defects but those named."}, "known_errors": ["Against 87 measured barriers on flat faces, mostly of metals, r²SCAN+rVV10's median error is 26% (0.08 eV), more often too high than too low, which misses our mark of 20%. Between cases that share an adatom or a substrate and differ by over 0.1 eV, it has the right order in 169 of 186 pairs, with a mean error of 47% of the mean difference. The measurements have errors too, and those of different laboratories sometimes differ severalfold. On the 67 that all three have, the median errors are 25% in r²SCAN+rVV10, 26% in PBEsol and 19% in RPBE.", "Against 26 measured adsorption energies of metal atoms, nearly all on metals, r²SCAN+rVV10's median error is 26% (0.53 eV; always guessing the measured median gives 15%), and it binds too strongly in 21. That misses our mark of 10%.", "A harder search from other starts, begun on another potential, was made for 24 random cases of this sort. It changed none of 31 barriers by over 0.03 eV, and 2 more had a value in only one of the searches. Rearranged structures are only met by chance, and it met one over 0.1 eV below the usual search's lowest in 1 of those cases. In one its lowest site was 1.6 eV (20%) higher.", "In 15 random cases on flat metals, two more layers with a finer k-mesh and more vacuum changed barriers by a mean of 0.01 eV (2% of their mean size) and at most 0.03 eV, and adsorption energies by a mean of 0.04 eV (1% or less of their mean size) and at most 0.14 eV. In 1 case the larger cell gave no barrier. In one more the two cells' lowest sites were unlike structures, 2.8 eV apart.", "In 11 random cases on flat metals, a wider cell changed barriers by a mean of 0.01 eV (3% of their mean size) and at most 0.07 eV, and adsorption energies by a mean of 0.04 eV (1% of their mean size) and at most 0.11 eV. In one more the two cells' lowest sites were unlike structures, 1.1 eV apart."], "meanings": "An adsorption energy is from the clean slab and the free atom, and is negative where the atom binds. A barrier for hopping is the highest saddle on the lowest route that was found from the adatom's lowest site to a copy of it, less that site's energy. A structure counts as rearranged, and not as a site, if an atom of the slab has left its place, or if the adatom lies over 2 Å below where it would touch the slab from above (by covalent radii).", "doubts": ["Some of these results are doubtful; see the notes after them."], "energies_eV": {"barrier for hopping, in the easiest direction": {"PBEsol": 0.313, "r²SCAN+rVV10": 0.312, "RPBE": 0.282}, "adsorption energy": {"PBEsol": -7.087, "r²SCAN+rVV10": -6.196, "RPBE": -5.911}}, "agreement_between_methods": ["The barrier for hopping spans 0.031 eV among these 3 methods, or 10% of their mean size.", "The adsorption energy spans 1.176 eV among these 3 methods, or 18% of their mean size.", "They agree on the sign of each energy that more than one of them gives."], "rates_per_second": {"about": "At 25, 100, 250 and 400 °C, for crossing one copy of that saddle from the site that its barrier counts from, by transition-state theory with no tunnelling or recrossing. Every method takes PBEsol's prefactors, which treat the adatom alone, on a held slab, as a quantum harmonic oscillator. The prefactors haven't been checked against measurements, and an error of 0.1 eV in a barrier changes a rate 49-fold at 25 °C and 5.6-fold at 400 °C.", "hopping, in the easiest direction": {"prefactor": "3.0e12, 3.0e12, 3.0e12, 3.0e12 (from vibrations of 3.8, 3.8 and 9.4 THz at the site, and 4.9 and 9.3 THz across the saddle)", "PBEsol": "1.5e7, 1.8e8, 2.9e9, 1.4e10", "r²SCAN+rVV10": "1.6e7, 1.8e8, 3.0e9, 1.4e10", "RPBE": "5.2e7, 4.7e8, 5.8e9, 2.3e10", "fastest_over_slowest": "3.3, 2.6, 2, 1.7"}}, "routes_in_PBEsol": {"barrier for hopping, in the easiest direction": "Routes of this height span the whole plane. On the corrected potential one of them has 2 moves, of 1.5 and 1.5 Å, and advances by (1.3, 2.3) Å."}, "sites_and_saddles_in_PBEsol": {"lowest site": {"place": "an hcp hollow (above an atom of the second layer)", "nearest_neighbours_A": "3 Rh at 2.29", "height_over_the_clean_slab's_outermost_atom_A": 1.68, "most_displaced_atom_of_the_slab": "Rh, by 0.11 Å", "adatom's_Bader_charge_e": 1.15, "adatom's_Hirshfeld_moment_muB": 0.0, "change_in_the_work_function_eV": -0.93, "atoms_around_the_adatom_A": "Ti 0.00 0.00 0.00; Rh 0.00 -1.62 -1.61; Rh 1.41 0.81 -1.61; Rh -1.41 0.81 -1.61; Rh 2.69 -1.55 -1.66; Rh -2.69 -1.55 -1.66; Rh 0.00 3.10 -1.66; Rh 0.00 0.00 -3.82"}, "saddle of the hop": {"energy_over_the_lowest_site_eV": 0.313, "place": "0.2 Å from a bridge", "nearest_neighbours_A": "2 Rh at 2.20", "height_over_the_clean_slab's_outermost_atom_A": 1.71, "most_displaced_atom_of_the_slab": "Rh, by 0.12 Å", "adatom's_Bader_charge_e": 1.14, "adatom's_Hirshfeld_moment_muB": 0.0, "change_in_the_work_function_eV": -0.96, "adatom's_rough_share_of_the_motion_along_the_path": 0.92, "atoms_around_the_adatom_A": "Ti 0.00 0.00 0.00; Rh 0.88 -1.16 -1.65; Rh -0.56 1.34 -1.65; Rh -1.84 -1.06 -1.61; Rh 2.18 1.26 -1.65; Rh -0.50 -3.40 -1.69; Rh -3.20 1.27 -1.69; Rh 0.84 0.48 -3.85; Rh 3.53 -1.07 -1.71; Rh 0.84 3.59 -1.71"}, "other site 1": {"energy_over_the_lowest_site_eV": 0.235, "place": "an fcc hollow (above no atom of the second layer)", "nearest_neighbours_A": "3 Rh at 2.29", "height_over_the_clean_slab's_outermost_atom_A": 1.73, "most_displaced_atom_of_the_slab": "Rh, by 0.12 Å", "adatom's_Bader_charge_e": 1.15, "adatom's_Hirshfeld_moment_muB": 0.0, "change_in_the_work_function_eV": -0.94, "atoms_around_the_adatom_A": "Ti 0.00 0.00 0.00; Rh -1.39 -0.80 -1.63; Rh 1.39 -0.80 -1.63; Rh 0.00 1.61 -1.63; Rh 0.00 -3.11 -1.70; Rh 2.69 1.55 -1.70; Rh -2.69 1.55 -1.70; Rh 0.00 -1.54 -3.87; Rh 1.33 0.77 -3.87; Rh -1.33 0.77 -3.87"}}, "clean_surface": {"work_function_eV": {"PBEsol": 5.29, "r²SCAN+rVV10": 5.21, "RPBE": 4.95}, "top_layer's_d_band_centre_from_the_Fermi_level_eV": {"PBEsol": {"Rh": -1.87}}, "largest_Hirshfeld_moment_of_an_atom_muB": {"PBEsol": 0.0, "r²SCAN+rVV10": 0.5, "RPBE": 0.0}}, "free_atom": {"moment_muB": {"PBEsol": 4.0, "r²SCAN+rVV10": 4.0, "RPBE": 3.7}, "note": "Each is that method's lowest state, while the real atom has 2 unpaired electrons (by ASE's table)."}, "notes_on_the_results": {"doubts": ["The clean slab is magnetic in r²SCAN+rVV10 (up to 0.50 μB on an atom), but not in PBEsol and RPBE. That magnetism may be an error of the functional, which its values then carry."]}, "run_times": ["r²SCAN+rVV10 relaxation of a bulk metal in the DFT code (1 atoms): 9 s on 8 vCPUs (AMD EPYC).", "r²SCAN+rVV10 relaxation of a clean slab (64 atoms): 1,197 s on 16 vCPUs (AMD EPYC).", "PBEsol relaxation of a bulk metal in the DFT code (1 atoms): 8 s on 8 vCPUs (AMD EPYC).", "PBEsol relaxation of a clean slab, 2 runs (64 atoms): 31 to 162 s each on 16 vCPUs (AMD EPYC).", "search for sites and paths on the learned potential PET-MAD-S v1.6.0 (65 atoms): 221 s on 8 vCPUs (AMD EPYC).", "PBEsol single points that steer the search in the DFT code, 2 runs (65 atoms): 91 to 356 s each on 16 vCPUs (AMD EPYC, Intel Xeon).", "search for sites and paths on the learned potential PET-MAD-S v1.6.0, corrected to the DFT points so far, 2 runs (65 atoms): 218 to 245 s each on 8 vCPUs (AMD EPYC).", "PBEsol points that settle a minimum, and its search for lower states, in the DFT code, 2 runs (65 atoms): 277 to 325 s each on 16 vCPUs (AMD EPYC, Intel Xeon).", "PBEsol points that settle a saddle, and its search for lower states, in the DFT code (65 atoms): 279 s on 16 vCPUs (AMD EPYC).", "PBEsol single point of a clean slab, with the search for lower states, in the DFT code (64 atoms): 168 s on 16 vCPUs (AMD EPYC).", "PBEsol states of a free atom in the DFT code (1 atoms): 24 s on 8 vCPUs (AMD EPYC).", "PBEsol single points for the adatom's vibrations in the DFT code, 2 runs (65 atoms): 141 to 214 s each on 16 vCPUs (AMD EPYC, AMD EPYC 9755).", "r²SCAN+rVV10 single point of a clean slab, with the search for lower states, in the DFT code (64 atoms): 282 s on 16 vCPUs (AMD EPYC).", "r²SCAN+rVV10 states of a free atom in the DFT code (1 atoms): 146 s on 8 vCPUs (AMD EPYC).", "r²SCAN+rVV10 points that settle a minimum, and its search for lower states, in the DFT code, 2 runs (65 atoms): 372 to 390 s each on 16 vCPUs (AMD EPYC).", "r²SCAN+rVV10 points that settle a saddle, and its search for lower states, in the DFT code (65 atoms): 523 s on 16 vCPUs (AMD EPYC).", "RPBE relaxation of a bulk metal in the DFT code (1 atoms): 8 s on 8 vCPUs (AMD EPYC).", "RPBE relaxation of a clean slab, 2 runs (64 atoms): 42 to 255 s each on 16 vCPUs (AMD EPYC).", "RPBE single point of a clean slab, with the search for lower states, in the DFT code (64 atoms): 211 s on 16 vCPUs (AMD EPYC).", "RPBE states of a free atom in the DFT code (1 atoms): 65 s on 8 vCPUs (AMD EPYC).", "RPBE points that settle a minimum, and its search for lower states, in the DFT code, 2 runs (65 atoms): 325 to 839 s each on 16 vCPUs (AMD EPYC, Intel Xeon).", "RPBE points that settle a saddle, and its search for lower states, in the DFT code (65 atoms): 401 s on 16 vCPUs (AMD EPYC)."]}